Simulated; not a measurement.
{"series": "The hops that limit the travel of guests between the sites in θ-Al2O3, at the charge -1", "what_changes": "the guest", "about": "These values are gathered from the members' own records, and the series may have further members that aren't given here. A pair of members is compared in the methods that have both. The methods disagree on it if two put it in opposite orders, each by more than any stated margin, and it's otherwise too close to tell if one is within that margin. Signs are counted likewise. A percentage is null where the mean size is within the margin. Agreement between methods doesn't show that they're right.", "quantities": [{"quantity": "the migration volume, in Å³", "methods_and_checks": ["Plane-wave PAW DFT, from supercells' stresses, with each method on its own lattice. This kind missed its check against measurements. The main methods missed five measured migration volumes, all small, by 93% of their mean size on average. Only one was in a host with a gap, germanium, where r²SCAN has the right sign but over twice the size. No saddle's anisotropy was checked. A migration volume can depend on the supercell's size, mostly in oxides and Ge. In r²SCAN a larger supercell changed 13 of 77 migration volumes by over 10% and 0.5 Å³, with a median of 19% among those. Ten of them were among the 32 in oxides, and two among the five in Ge."], "members": [{"member": "an interstitial As", "note": "In its lowest form the added As has taken a site of O, and the atom between the sites is the O that it ousted."}, {"member": "an interstitial Cl", "note": "In its lowest form the added Cl has taken a site of O, and the lattice nearby has made room for the O that it ousted."}, {"member": "an interstitial F"}, {"member": "an interstitial H", "PBEsol": 0.0}, {"member": "an interstitial N"}, {"member": "an interstitial Sb"}]}]}